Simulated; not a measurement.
{"material": "amorphous Al₆₄Na₂₆Si₁₀ oxide", "family": "silicate glasses and oxynitrides", "design": {"base": "Al", "second": "Na", "second_percent": 26, "third": "Si", "third_percent": 10, "fourth": null, "fourth_percent": 0, "nitrogen": 0}, "nominal_atomic_percent": {"Al": 27.95, "Na": 11.35, "O": 56.33, "Si": 4.37}, "method": "One cell of this glass, which learned potentials quenched from the melt and DFT then relaxed. One cell's values scatter about the glass's. Springs kept the hot anions from pairing. So fast a quench leaves more disorder than a real glass has, and the composition may really crystallise or unmix. VASP then calculated the cells in r²SCAN+rVV10 at one k-point, without spin. A cell counts as relaxed if no force is over 0.15 eV/Å. A learned potential proposes how the ions follow a strain or a field, and directions in which it slides are pinned. That can leave one cell's modulus a fifth too high. The moduli are Voigt's averages, an upper bound. Neighbours are counted within 1.32 times the cation's usual distance to its three nearest anions, and their means are over the cations. The mean bond length averages each kind of bond's median. The formation energy is from the elements' crystals and molecules, whose runs had their own cutoff and k-meshes, with no correction. The electrons' responses are plain r²SCAN's. The spectrum is of independent electrons on a finer mesh, with the empty bands raised by HSE06's shift. Tauc's line is fitted where α is 30,000 to 200,000 per cm, and no gap is given where it ends well below the cells' lowest transitions. The index is at 633 nm, from ε∞ in a finite field, with that spectrum's dispersion.", "check_against_measurements": {"summary": "Against measurements on dense films and bulk glasses of oxides and oxynitrides, this method's mean error, and its root-mean-square error in a change, were: density 1% low and 5% (45 cases); Young's modulus 18% low and 21% (29 cases); index 1% high and 3% (34 cases); dielectric constant κ 3% low and 37% (76 cases); Tauc gap 13% low and 23% (31 cases, and 1 with no value). Over amorphous materials of all sorts, they were 1% high and 2% for 50 bond lengths, and 1% high and 13% for 53 coordination numbers. No formation energy or thermal conductivity was compared.", "properties": {"density": {"bar": "met", "least_change_taken_as_resolved": "12%"}, "Young's modulus": {"bar": "missed, with an error in a change of 21% (23% among films), against a bar of 11% and 64% for predicting no change", "least_change_taken_as_resolved": "26%"}, "refractive index": {"bar": "missed, with an error in a change of 4.1% among films, against a bar of 3.5% and 19% for predicting no change", "least_change_taken_as_resolved": "7%"}, "dielectric constant κ": {"bar": "missed, with an error in a change of 37% (45% among films), against a bar of 15% and 90% for predicting no change", "least_change_taken_as_resolved": "45%"}, "Tauc gap": {"bar": "missed, with an error in a change of 23%, against a bar of 9% and 39% for predicting no change", "least_change_taken_as_resolved": "26%"}, "mean bond length": {"bar": "missed, with an error in a change of 2.7% among films, against a bar of 2% and 22% for predicting no change", "least_change_taken_as_resolved": "4%"}, "mean coordination number": {"bar": "missed, with an error in a change of 13% (15% among films), against a bar of 10% and 69% for predicting no change", "least_change_taken_as_resolved": "17%"}}}, "atoms_in_the_cell": {"Al": 29, "Na": 11, "O": 57, "Si": 4}, "density_g_per_cm3": 2.77, "youngs_modulus_gpa": 87.231, "mean_coordination": 4.591, "mean_bond_length_angstrom": 1.989, "formation_energy_ev_per_atom": -3.032, "static_dielectric_constant": 8.624, "refractive_index": 1.591, "tauc_gap_ev": 5.418, "bulk_modulus_gpa": 56.556, "shear_modulus_gpa": 35.091, "electronic_dielectric_constant": 2.494, "hse06_gap_between_levels_at_gamma_ev": 5.35, "failures": [], "structure_from_the_learned_potential": {"cubic_cell_side_angstrom": 10.733, "positions_angstrom": {"Al": [[3.066, 6.519, 0.686], [7.145, 2.091, 0.301], [4.506, 0.684, 1.29], [3.414, 2.223, 4.034], [5.907, 2.699, 6.037], [1.622, 3.31, 8.394], [6.204, 4.012, 8.857], [1.216, 10.274, 7.464], [1.455, 6.871, 3.192], [8.305, 2.671, 4.525], [7.109, 0.292, 2.655], [0.575, 1.732, 5.628], [6.115, 5.241, 5.071], [9.391, 7.543, 0.292], [7.303, 9.827, 10.527], [8.193, 7.663, 5.291], [9.869, 3.39, 7.195], [9.08, 9.09, 8.223], [2.486, 0.975, 9.973], [2.788, 7.839, 7.875], [1.578, 0.97, 2.225], [7.29, 10.433, 5.963], [9.455, 2.477, 2.203], [8.273, 5.972, 7.243], [7.628, 1.377, 8.141], [3.964, 5.106, 7.427], [9.375, 5.659, 2.816], [1.719, 9.523, 4.844], [1.286, 9.232, 1.463]], "Na": [[6.372, 5.634, 1.181], [9.585, 9.073, 3.176], [1.602, 4.474, 5.147], [10.22, 1.249, 9.9], [0.232, 6.995, 6.209], [1.216, 4.065, 1.092], [4.029, 3.499, 10.705], [8.895, 4.486, 10.135], [4.684, 0.11, 8.323], [5.786, 7.032, 8.711], [4.569, 8.366, 3.049]], "O": [[8.023, 9.324, 4.88], [4.279, 9.669, 1.159], [7.06, 6.438, 5.932], [0.285, 4.416, 8.844], [8.965, 3.901, 3.141], [6.928, 3.692, 4.869], [1.656, 0.072, 0.592], [3.669, 5.159, 1.638], [4.644, 7.221, 0.325], [8.863, 7.714, 7.062], [7.331, 0.767, 9.84], [5.568, 10.112, 6.283], [10.079, 6.577, 9.751], [2.53, 4.193, 7.23], [10.576, 9.887, 8.423], [7.356, 5.312, 8.525], [0.396, 5.622, 2.657], [4.09, 3.745, 3.768], [4.653, 4.749, 8.976], [9.012, 6.818, 4.069], [3.267, 8.674, 9.437], [8.85, 2.561, 8.325], [1.784, 2.25, 4.525], [1.866, 5.797, 10.424], [6.17, 2.453, 7.839], [7.986, 10.404, 7.588], [0.718, 0.01, 5.768], [8.812, 2.433, 0.628], [6.47, 3.576, 10.526], [3.432, 9.955, 4.564], [9.768, 2.578, 5.484], [0.637, 2.369, 7.282], [2.817, 6.06, 3.971], [8.458, 8.66, 9.859], [4.58, 1.576, 5.242], [6.13, 1.367, 1.59], [2.376, 0.471, 8.336], [2.273, 7.729, 1.776], [1.891, 2.62, 9.975], [4.046, 6.836, 7.278], [5.422, 5.94, 3.586], [3.324, 1.396, 2.448], [8.621, 6.291, 1.304], [9.569, 5.018, 6.657], [8.414, 1.375, 3.236], [4.157, 1.187, 10.415], [1.368, 6.825, 8.096], [0.405, 2.191, 2.078], [2.112, 8.952, 6.701], [10.477, 8.579, 1.146], [7.613, 9.839, 1.504], [1.237, 10.178, 3.026], [7.311, 1.459, 5.76], [5.109, 4.38, 6.263], [0.944, 8.026, 4.358], [5.816, 9.22, 9.794], [5.802, 10.515, 3.708]], "Si": [[3.98, 5.23, 3.234], [0.729, 5.941, 9.261], [4.798, 10.653, 4.977], [4.462, 8.763, 10.544]]}}, "structure_relaxed_by_dft": {"cubic_cell_side_angstrom": 10.728, "positions_angstrom": {"Al": [[3.058, 6.51, 0.674], [7.138, 2.096, 0.309], [4.514, 0.682, 1.302], [3.408, 2.215, 4.04], [5.908, 2.698, 6.031], [1.639, 3.293, 8.376], [6.185, 4.011, 8.853], [1.218, 10.279, 7.465], [1.451, 6.874, 3.188], [8.306, 2.673, 4.529], [7.114, 0.282, 2.668], [0.557, 1.728, 5.63], [6.119, 5.24, 5.065], [9.381, 7.531, 0.284], [7.302, 9.821, 10.525], [8.193, 7.668, 5.282], [9.883, 3.412, 7.222], [9.081, 9.094, 8.222], [2.494, 0.97, 9.971], [2.783, 7.839, 7.866], [1.581, 0.967, 2.234], [7.302, 10.44, 5.966], [9.453, 2.476, 2.202], [8.262, 5.985, 7.248], [7.631, 1.384, 8.155], [3.957, 5.106, 7.409], [9.372, 5.652, 2.814], [1.707, 9.516, 4.849], [1.282, 9.229, 1.456]], "Na": [[6.37, 5.633, 1.173], [9.592, 9.071, 3.176], [1.593, 4.458, 5.098], [10.227, 1.289, 9.895], [0.224, 6.978, 6.202], [1.232, 4.057, 1.1], [4.022, 3.493, 10.704], [8.872, 4.483, 10.126], [4.703, 0.123, 8.329], [5.767, 7.019, 8.724], [4.563, 8.362, 3.057]], "O": [[8.033, 9.334, 4.877], [4.291, 9.662, 1.165], [7.064, 6.439, 5.923], [0.288, 4.399, 8.809], [8.968, 3.899, 3.144], [6.923, 3.691, 4.858], [1.667, 0.068, 0.594], [3.648, 5.148, 1.631], [4.641, 7.209, 0.322], [8.858, 7.724, 7.059], [7.323, 0.768, 9.846], [5.578, 10.109, 6.285], [10.061, 6.56, 9.733], [2.526, 4.185, 7.201], [10.575, 9.899, 8.43], [7.333, 5.313, 8.52], [0.402, 5.609, 2.669], [4.055, 3.749, 3.782], [4.628, 4.74, 8.967], [9.004, 6.826, 4.05], [3.261, 8.659, 9.435], [8.85, 2.572, 8.337], [1.774, 2.225, 4.522], [1.852, 5.781, 10.414], [6.172, 2.455, 7.835], [7.994, 10.414, 7.592], [0.704, 0.007, 5.77], [8.803, 2.444, 0.628], [6.455, 3.576, 10.521], [3.42, 9.957, 4.575], [9.766, 2.601, 5.496], [0.635, 2.348, 7.288], [2.825, 6.082, 3.964], [8.456, 8.655, 9.852], [4.586, 1.576, 5.238], [6.137, 1.365, 1.603], [2.397, 0.472, 8.328], [2.268, 7.724, 1.766], [1.893, 2.615, 9.968], [4.043, 6.836, 7.269], [5.428, 5.926, 3.57], [3.326, 1.39, 2.452], [8.622, 6.273, 1.295], [9.558, 5.031, 6.664], [8.418, 1.373, 3.239], [4.163, 1.185, 10.42], [1.366, 6.821, 8.085], [0.406, 2.183, 2.059], [2.1, 8.95, 6.696], [10.472, 8.561, 1.142], [7.612, 9.827, 1.508], [1.234, 10.167, 3.025], [7.313, 1.466, 5.75], [5.118, 4.381, 6.264], [0.935, 8.021, 4.359], [5.817, 9.211, 9.786], [5.79, 10.498, 3.699]], "Si": [[3.975, 5.229, 3.226], [0.722, 5.928, 9.243], [4.797, 10.643, 4.979], [4.462, 8.756, 10.541]]}}, "run_times": ["melt and quench on the learned potential PET-MAD-S 1.6 (with VASP's single points, to correct its pressure), 6 runs (96 to 101 atoms): 6,817 to 8,461 s each on 4 vCPUs (AMD EPYC).", "r²SCAN+rVV10 relaxation in VASP, 6 runs (96 to 101 atoms): 495 to 886 s each on 16 vCPUs (AMD EPYC).", "r²SCAN response to a field in VASP, 4 runs (96 to 101 atoms): 461 to 948 s each on 16 vCPUs (AMD EPYC, Intel Xeon).", "r²SCAN+rVV10 force constants in VASP, 4 runs (96 to 101 atoms): 785 to 1,379 s each on 16 vCPUs (AMD EPYC, Intel Xeon).", "r²SCAN+rVV10 elastic constants in VASP, 6 runs (96 to 101 atoms): 1,448 to 2,076 s each on 16 vCPUs (AMD EPYC, Intel Xeon).", "HSE06 levels in VASP, 4 runs (96 to 101 atoms): 94 to 153 s each on 16 vCPUs (AMD EPYC, Intel Xeon).", "r²SCAN optical spectrum in VASP, 4 runs (96 to 101 atoms): 319 to 646 s each on 16 vCPUs (AMD EPYC, Intel Xeon)."]}